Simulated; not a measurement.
{"formula": "Ag3Zn4In", "space_group": "Pmma", "property": "electric field gradients and quadrupole couplings", "method": {"name": "r²SCAN", "program": "dft", "known_error": "In our tests on 74 crystals, 83 quadrupole couplings of various elements lay typically 10% from the measured ones, and within 25% four times in five, though small ones can be far off."}, "notes": ["The gradients are for atoms at rest. Vzz is the tensor's principal value of largest size. A coupling is the size of eQVzz/h, for the isotope's tabulated quadrupole moment Q (Stone, IAEA, INDC(NDS)-0833, 2021). A site's number counts its element's sites in the structure's order.", "Spin–orbit coupling is left out, which can move the gradients at and beside In. In our tests it moved some heavy elements' by next to nothing, and Bi's in Bi₂Se₃ by over half."], "caution": "Some of these results are doubtful; see the notes after them.", "values": {"sites": {"Ag1": {"Vzz_1e21_V_per_m2": -2.88, "asymmetry": 0.76}, "Ag2": {"Vzz_1e21_V_per_m2": null}, "Ag3": {"Vzz_1e21_V_per_m2": -3.11, "asymmetry": 0.45}, "Zn1": {"Vzz_1e21_V_per_m2": -1.72, "asymmetry": 0.31, "isotope": "67Zn", "quadrupole_coupling_size_MHz": 5.08, "highest_NQR_line_MHz": 1.49}, "Zn2": {"Vzz_1e21_V_per_m2": 1.39, "asymmetry": 0.58, "isotope": "67Zn", "quadrupole_coupling_size_MHz": 4.1, "highest_NQR_line_MHz": 1.16}, "In": {"Vzz_1e21_V_per_m2": 2.31, "asymmetry": 0.85, "Vzz_axis": "at 67° to its shortest bond (to Zn)", "isotope": "115In", "quadrupole_coupling_size_MHz": 43.0, "highest_NQR_line_MHz": 6.73}}}, "structure": {"cell": {"a": 9.055, "b": 5.811, "c": 4.997}, "sites": [["Ag", "2a", 0, 0, 0], ["Ag", "2e", 0.25, 0, 0.3422], ["Ag", "2f", 0.25, 0.5, 0.3638], ["Zn", "4h", 0, 0.2373, 0.5], ["Zn", "4k", 0.25, 0.2336, 0.826], ["In", "2b", 0, 0.5, 0]], "relaxed_in": "r²SCAN", "starting_structure": "a calculated one from the Alexandria database"}, "ground_state": {"method": "r²SCAN", "program": "dft", "energy_above_hull_meV_per_atom": 67, "magnetic_order": "none"}, "notes_on_the_results": {"notes": ["In 10²¹ V/m², Vzz comes out as +0.48 (asymmetry 0.38) at Ag2. That isn't given as a value, since it changes much with the k-points.", "At In, a coarser mesh of k-points changes the gradient by 8%.", "By Löwdin's projections, In's p orbital along the axis of Vzz holds 1.12 electrons, and the two across it 1.11 each on average. These counts move charge from anions to cations, so they compare only between sites with like neighbours, and to about 0.03 electron. In our tests an imbalance of under 0.2 electron followed the gradient poorly.", "At Ag1, Ag3, Zn1 and Zn2, a coarser mesh of k-points may change the gradient by up to a quarter, or by 0.04 × 10²¹ V/m² where it is small.", "Where the asymmetry is near 1, Vzz's sign and axis say little."]}, "run_times": {"this_property": ["r²SCAN single point with electric field gradients, 2 runs (16 atoms): 22 s (336 k-points) and 42 s (720 k-points) on 16 vCPUs (Intel Xeon).", "r²SCAN single point (16 atoms, 336 k-points): 43 s on 16 vCPUs (Intel Xeon).", "Together these used 29 vCPU-minutes."]}}